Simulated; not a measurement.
{"formula": "CaPdAuSi2", "space_group": "I-4m2", "property": "orbital make-up of the electronic states", "method": {"name": "r²SCAN, with Löwdin's projections of the states", "program": "our DFT code", "known_error": "In our tests on 61 crystals, our DFT code and VASP agreed within 0.05 eV on a centre and 1 point on a share nine times in ten, but another choice of orbitals often changes a share by 10 to 60% of itself, and typically moves a centre by 0.1 eV, or by 0.3 for an early metal's d and 0.7 for a metal's p."}, "notes": ["Our DFT code projects the states on free atoms' orbitals, made orthogonal by Löwdin's method, and our own script averages over energy, so counts and shares are approximate.", "A shell's centre is the mean energy of the middle 80% of its filled states, over all its element's atoms, and its marks are the means around their 10% and 90% points. Its count includes its share of the bonds, so a formally empty shell has one too.", "Energies are from the Fermi level, and states are counted down to −12 eV, or −17 for Si 3p. A shell may have gaps between its marks, so its centre is a mean and needn't be a level. Weight in a distant band can pull a mark far out, and the centre too.", "Densities of states are of both spins, and are converged to about 5%, except beside narrow peaks and in dips. Those at the Fermi level are averaged over about 0.1 eV, so beside a steep edge they take in its tail.", "The rest of the states lies in shells that aren't named, such as most elements' outer s, or in no orbital, as between the atoms. Most metals' empty p shells aren't projected on, so their neighbours' counts and shares take in part of that weight.", "The empty d shell of Ca is projected on for the shares, and not for the counts.", "The d shell of Ca is wide enough to take in part of the neighbours' states, so its weight at the Fermi level can be too high.", "These states are calculated without spin–orbit coupling, which would split Au 5d."], "values": {"filled_shells": {"Pd 4d": {"electrons_per_atom": 9.4, "centre_eV": -3.61, "lower_mark_eV": -5.4, "upper_mark_eV": -1.7}, "Au 5d": {"electrons_per_atom": 9.6, "centre_eV": -5.7, "lower_mark_eV": -7.0, "upper_mark_eV": -3.5}, "Si 3p": {"electrons_per_atom": 3.2, "centre_eV": -3.61, "lower_mark_eV": -7.1, "upper_mark_eV": -0.6}}, "states_at_the_fermi_level_per_eV_per_atom": 0.39, "mean_states_per_eV_per_atom_in_ranges_from_the_fermi_level": {"−1.5 to 0 eV": 0.48, "−0.3 to 0 eV": 0.42, "0 to 0.3 eV": 0.37, "0 to 1.5 eV": 0.29}, "shares_at_the_fermi_level_percent": {"Si 3p": 43, "Ca 3d": 18, "Pd 4d": 16, "Au 5d": 7, "the rest": 17}, "states_at_the_fermi_level_per_eV_per_atom_of_its_element": {"Ca 3d": 0.34, "Pd 4d": 0.3, "Au 5d": 0.14, "Si 3p": 0.42}}, "structure": {"cell": {"a": 4.269, "c": 9.912}, "sites": [["Ca", "2a", 0, 0, 0], ["Pd", "2c", 0, 0.5, 0.25], ["Au", "2d", 0, 0.5, 0.75], ["Si", "4e", 0, 0, 0.3819]], "relaxed_in": "r²SCAN", "starting_structure": "a calculated one from the Open Quantum Materials Database"}, "ground_state": {"method": "r²SCAN", "program": "our DFT code", "energy_above_hull_meV_per_atom": 0, "magnetic_order": "none"}, "notes_on_the_results": {"notes": ["Within 1.5 eV of the Fermi level the density of states, per eV and atom and averaged over about 0.1 eV, is highest (0.60) at −1.45 eV. It stays above half of that from −1.93 to +0.42 eV, which reaches beyond those 1.5 eV. Within 1.5 eV of the Fermi level it is lowest (0.20) at the upper end of that range."]}, "run_times": {"this_property": ["Our DFT code, r²SCAN single point with density of states, 2 runs (5 atoms, 9×9×9 k-mesh, 17×17×17 k-mesh for the density of states): 31 to 32 s each on 4 vCPUs (AMD EPYC).", "Of these, the runs added for the analysis of the shells (methods run: r²SCAN) used 2.1 vCPU-minutes.", "Of these, the runs added for the analysis of the Fermi level (methods run: r²SCAN) used 2.1 vCPU-minutes.", "A calculation may also rest on runs that weren't added for it."]}}